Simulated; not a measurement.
{"formula": "Zr3GeP", "space_group": "Cmcm", "property": "optical response and colour of a metal", "method": {"name": "r²SCAN", "program": "dft", "known_error": "In our tests on 21 metals, its reflectance near 633 nm missed the measured one by 4 percentage points in the median, but by 19 to 28 in copper, TiN and AuAl₂, and in an earlier test by 38 in VN."}, "notes": ["The spectrum is that of independent particles, without local fields or spin–orbit coupling. The free electrons' damping isn't calculated, but taken as 0.1 eV. The transitions between bands are smeared by 0.1 eV, and their lifetimes, which would smooth peaks and dips, are left out.", "A reflectance is a flat surface's at normal incidence, and the colour is that of its mirror reflection in daylight. They and ε are means over polarisations. The film is free-standing and has that mean ε, and the sunlight is AM1.5G. The sphere is far smaller than the wavelength, and a value for a range is a mean over photon energy.", "The lowest plasmon is taken as the first energy at which ε₁ rises through zero with an ε₂ under 2, or under 5 if that zero is sharp. The strongest peak of energy loss can lie far higher. Over 8 eV ε₁ often grazes zero, so the plasmon can be many eV wide, and another zero could have counted. Its energy hasn't been tested against measurement."], "values": {"unscreened_plasma_energy_of_free_electrons_eV": 2.59, "least_unscreened_plasma_energy_over_polarisations_eV": 2.18, "polarisation_of_plasmon_and_onset": "along a", "lowest_plasmon_eV": 17.85, "interband_onset_eV": null, "reflectance_percent": {"450 nm": 45, "550 nm": 46, "633 nm": 52, "650 nm": 52}, "permittivity_at_633_nm": {"ε1": 1.0, "ε2": 19}, "interband_ε2": {"0.5 eV": 44, "0.75 eV": 42, "1 eV": 33, "1.25 eV": 30, "1.5 eV": 25, "2 eV": 18, "3 eV": 14, "5 eV": 8.8}, "colour_CIELAB": {"L*": 74, "a*": 3, "b*": 3, "C*": 4}, "sunlight_absorbed_by_an_opaque_piece_percent": 47, "daylight_through_a_10_nm_film_percent": 29, "width_of_hyperbolic_range_eV": 0.0, "absorption_of_a_small_sphere_in_water_um2_per_um3": {"400 to 700 nm": 15, "700 to 1350 nm": 5.2}, "mean_interband_ε2_from_800_to_2500_nm": 34}, "structure": {"cell": {"a": 3.736, "b": 11.469, "c": 9.379}, "sites": [["Zr", "4c", 0, 0.07, 0.25], ["Zr", "8f", 0, 0.3574, 0.0645], ["Ge", "4c", 0, 0.7452, 0.25], ["P", "4a", 0, 0, 0]], "relaxed_in": "r²SCAN", "starting_structure": "a calculated one from the Open Quantum Materials Database"}, "ground_state": {"method": "r²SCAN", "program": "dft", "energy_above_hull_meV_per_atom": 78, "magnetic_order": "none"}, "notes_on_the_results": {"notes": ["The free electrons' plasma energy is 2.59 eV (3.2 along a, 2.2 along b and 2.2 along c). The plasmon is given for light polarised along a, where the crystal conducts best. That polarisation's ε₁ first rises through zero at 0.79 eV, but with an ε₂ of 34 that is too damped to count as a plasmon. The lowest zero that is sharp, or has little loss, is the plasmon at 17.85 eV.", "Up to 8 eV, the mean ε₂ of the transitions between bands has a local peak of 11 at 6.0 eV. For light polarised along a, the ε₂ of the transitions between bands is already over 1 at 0.3 eV, the lowest energy that is looked at, so no onset is given. A clear window, in which it stays under 1 just above the plasmon, is looked for only where the plasmon lies under 5 eV.", "At 633 nm, by axis, ε is 0.75 + 20i along a, −1.9 + 20i along b and 4.2 + 16i along c. Depending on the polarisation, it reflects 53% along a, 55% along b and 47% along c, a contrast of 8 points.", "The absorption of a small sphere of it in water has no strong, clear peak between 0.5 and 5 eV, but rises to 50 μm² per μm³ by 5 eV. The sphere's plasmon needs ε₁ near −3.5 and a small ε₂.", "From 1.36 eV to 2.19 eV, ε₁ is negative for one polarisation and positive for another, and that is the widest of several such stretches. But to count as hyperbolic it has to be larger in size than ε₂ in both, and no such range is 0.05 eV wide. Within that stretch it comes nearest at 2.00 eV, where ε is 0.20 + 19i along a, −2.1 + 18i along b and 4.3 + 16i along c."]}, "run_times": {"this_property": ["r²SCAN single point with independent-particle optics (10 atoms, 288 k-points, 144-point k-mesh for the optics, 144 bands, k·p interpolation between the k-points): 2.3 min on 4 vCPUs (Intel Xeon)."]}}